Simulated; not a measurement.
{"formula": "Ba3B2N4", "space_group": "P2_12_12_1", "property": "Seebeck coefficient against doping and temperature", "of": {"carriers": "holes"}, "method": {"name": "Boltzmann equation at a constant relaxation time, on r²SCAN's bands with spin–orbit coupling", "program": "The DFT code and BoltzTraP2 26.3.1", "known_error": "In our only tests with gaps over 1 eV in r²SCAN, on three oxides and TiCoSb, whose gaps reach 2.2 eV, it fell short of all 14 measured coefficients, typically by a third. Our checks add no k-points between the lines that a note describes, so a value can occasionally be off by several times what they show, above all where many bands cross near an edge, as in a supercell."}, "notes": ["Each mass is that of one parabolic band with as many holes and the same conductivity or Seebeck coefficient.", "The values without an axis are for grains of all orientations side by side.", "While one sign of carrier conducts, the coefficient depends on how the relaxation time changes with energy, and not on its length. The second set of values has scattering in proportion to the density of states, which in doped crystals missed measurements by more, nearly always falling short, and sometimes had the wrong sign.", "Doping only moves the Fermi level in the static crystal's bands, which is crude at 10²¹ per cm³. Phonon drag and polarons are left out, and whether the crystal can be so doped or so heated isn't calculated.", "The remaining notes are on the crystal's structure and ground state.", "The gap in r²SCAN is typically 20 to 30% too narrow, by our tests."], "caution": "Some of these results are doubtful; see the notes after them.", "values": {"net_doping_per_cm3": [1e+18, 1e+19, 1e+20, 1e+21], "seebeck_coefficient_microvolt_per_K": {"300 K": [756, 558, 360, 163], "600 K": [797, 599, 400, 199], "900 K": [822, 624, 425, 225]}, "seebeck_coefficient_with_scattering_by_density_of_states_microvolt_per_K": {"300 K": [727, 529, 333, 155], "600 K": [787, 588, 390, 191], "900 K": [811, 613, 414, 214]}, "seebeck_coefficient_by_axis_microvolt_per_K": {"a": {"300 K": [770, 572, 374, 178], "600 K": [805, 607, 408, 206], "900 K": [825, 627, 428, 227]}, "b": {"300 K": [744, 546, 347, 146], "600 K": [785, 586, 387, 186], "900 K": [814, 615, 416, 217]}, "c": {"300 K": [null, null, null, null], "600 K": [null, null, null, null], "900 K": [null, null, null, null]}}, "conductivity_over_relaxation_time_1e18_per_ohm_m_s": {"300 K": [0.0038, 0.038, 0.38, 3.5], "600 K": [0.0029, 0.029, 0.28, 2.7], "900 K": [0.0022, 0.022, 0.22, 2.0]}, "conductivity_over_relaxation_time_by_axis_1e18_per_ohm_m_s": {"a": {"300 K": [0.005, 0.05, 0.5, 4.9], "600 K": [0.0042, 0.041, 0.41, 4.0], "900 K": [0.0032, 0.032, 0.32, 3.1]}, "b": {"300 K": [0.0052, 0.052, 0.51, 4.6], "600 K": [0.0035, 0.035, 0.35, 3.2], "900 K": [0.0025, 0.025, 0.25, 2.3]}, "c": {"300 K": [null, null, null, null], "600 K": [null, null, null, null], "900 K": [null, null, null, null]}}, "fermi_level_below_the_valence_band_top_eV": {"300 K": [-0.17, -0.11, -0.05, 0.02], "600 K": [-0.39, -0.27, -0.15, -0.02], "900 K": [-0.62, -0.44, -0.26, -0.08]}, "conductivity_mass_in_electron_masses": {"300 K": [7.4, 7.4, 7.5, 8.0], "600 K": [9.8, 9.8, 9.9, 11], "900 K": [13, 13, 13, 14]}, "seebeck_mass_in_electron_masses": {"300 K": [7.7, 7.7, 7.6, 6.9], "600 K": [5.2, 5.2, 5.2, 4.7], "900 K": [4.2, 4.2, 4.2, 4.0]}, "highest_power_factor_over_relaxation_time_1e10_W_per_m_K2_s": {"300 K": 9.5, "600 K": 11, "900 K": 10}, "doping_at_that_power_factor_per_cm3": {"300 K": 8e+20, "600 K": 1e+21, "900 K": 1e+21}, "seebeck_coefficient_at_that_power_factor_microvolt_per_K": {"300 K": 182, "600 K": 199, "900 K": 225}, "gap_of_these_bands_eV": 2.86}, "structure": {"cell": {"a": 4.261, "b": 11.063, "c": 14.795}, "sites": [["Ba", "4a", 0.0982, 0.1878, 0.386], ["Ba", "4a", 0.1488, 0.4628, 0.8296], ["Ba", "4a", 0.2263, 0.345, 0.093], ["B", "4a", 0.0952, 0.0002, 0.0209], ["B", "4a", 0.234, 0.1421, 0.7614], ["N", "4a", 0.0678, 0.3995, 0.4954], ["N", "4a", 0.0912, 0.2466, 0.7422], ["N", "4a", 0.148, 0.9662, 0.2839], ["N", "4a", 0.2142, 0.1112, 0.0367]], "relaxed_in": "r²SCAN", "starting_structure": "a measured one from the Crystallography Open Database"}, "ground_state": {"method": "r²SCAN", "program": "dft", "energy_above_hull_meV_per_atom": 0, "magnetic_order": "none"}, "notes_on_the_results": {"notes": ["The holes are so heavy that they may hop rather than move in bands, which the calculation assumes.", "The bands have a gap of 2.86 eV, against a gap of 2.88 eV without spin–orbit coupling.", "The sums count the calculated bands' states within 1.2 eV of the band edges, with BoltzTraP2's limit on the Fermi function's argument (fd._FD_XMAX) set to 60. For the second set, our script finds the mean squared velocity at each energy in bins of 0.005 meV, on up to eight randomly shifted k-meshes.", "BoltzTraP2 interpolated the bands from 333 k-points that symmetry leaves distinct, and misses further points near the edges by about 2 meV. The crystal's lattice planes lie up to 14.8 Å apart, so each k-point near a band edge was put on a line of 16 across the zone, at right angles to those planes. As a check, the sums were repeated with lines of half as many, and with a Fourier series that is smoother from one line to the next, each time with other random shifts. That changes the given tables of Seebeck coefficients and conductivities by 3% or less, with a coefficient's size taken as at least 86 μV/K and at most 500. Any that it changes by over 5%, or doesn't give, is null, as is an axis's coefficient wherever its conductivity is. So is any mass or power factor that rests on one, or itself changes by over 10%, or whose best doping isn't settled.", "The highest power factor is sought among the dopings of 10¹⁷ to 10²¹ per cm³ that give the coefficient the carriers' own sign, and leave the Fermi level within 0.5 eV of the gap. At 600 and 900 K it is still rising at one of those limits."]}, "run_times": {"this_property": ["r²SCAN+SOC single point with band energies, 3 runs (36 atoms, 12 k-points): from 64 s (bands at 17 k-points) to 4.6 min (bands at 91 k-points) on 16 vCPUs, summing to 7.0 min.", "r²SCAN+SOC single point with band energies, 2 runs (36 atoms, 12 k-points): 4.1 min (bands at 127 k-points) and 10 min (bands at 126 k-points) on 16 vCPUs (Intel Xeon).", "BoltzTraP2, band interpolation and Boltzmann transport, 3 runs (36 atoms, 50 bands): from 26 s (181 irreducible k-points) to 33 s (333 irreducible k-points) on 4 vCPUs (AMD EPYC), summing to 91 s.", "Together these used 5.9 vCPU-hours."]}}